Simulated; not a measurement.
{"formula": "AlPS4", "space_group": "P222", "property": "Bader charges", "method": {"name": "r²SCAN+rVV10, with Bader's analysis of the density", "program": "our DFT code", "known_error": "In our tests on over 100 crystals, our DFT code's and VASP's mean charges of an element differed by 0.01 e in the median, and by about 0.3 e at most, in perchlorates, where our DFT code's match a calculation with all the electrons."}, "notes": ["A Bader charge is not an oxidation state: in a salt it's usually smaller, and in an alloy it also counts how the atoms share the space.", "Our own script averages the atoms' charges, and gives any maximum of the density on a bond between two like atoms of a non-metal or metalloid to those atoms.", "The remaining notes are on the crystal's structure and ground state.", "A real form can lie above another if it is made at high pressure or temperature. DFT can also misrank two forms, as r²SCAN puts rutile above anatase, and hcp Co above bcc.", "The gap in r²SCAN+rVV10 is typically 20 to 30% too narrow, by our tests."], "caution": "The crystal's structure or ground state is in some doubt; see the notes after the results.", "values": {"mean_charges_e": {"Al": 2.36, "P": 1.48, "S": -0.96}, "mean_basin_volumes_Å3": {"Al": 5.2, "P": 10.6, "S": 33.9}}, "structure": {"cell": {"a": 5.639, "b": 5.643, "c": 9.51}, "sites": [["Al", "1a", 0, 0, 0], ["Al", "1f", 0.5, 0, 0.5], ["P", "1b", 0.5, 0, 0], ["P", "1h", 0.5, 0.5, 0.5], ["S", "4u", 0.275, 0.2076, 0.8816], ["S", "4u", 0.2889, 0.2761, 0.3838]], "relaxed_in": "r²SCAN+rVV10", "starting_structure": "a measured one from the Crystallography Open Database"}, "ground_state": {"method": "r²SCAN+rVV10", "program": "our DFT code", "energy_above_hull_meV_per_atom": 23, "magnetic_order": "none"}, "notes_on_the_results": {"notes": ["The remaining notes are on the crystal's structure and ground state.", "Its volume ends 5% larger than in the measured structure from which it began, which is beyond the usual error.", "The crystal lies 23 meV per atom above another structure of this formula, one built by analogy with a form of GaPS₄, in space group P2_1/c."]}, "run_times": {"this_property": ["Our DFT code, r²SCAN+rVV10 single point with Bader charges (12 atoms, 120 k-points): 25 s on 4 vCPUs (AMD EPYC)."]}}